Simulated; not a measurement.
{"formula": "Na5NpS5", "space_group": "C2/m", "property": "Mössbauer parameters", "of": {"nucleus": "237Np"}, "method": {"name": "r²SCAN", "program": "dft", "known_error": "In our tests its isomer shifts missed 6 measured ones by 6 mm/s on average, of a range of 92."}, "notes": ["The parameters are for atoms at rest. They are calculated with harder PAW data than usual. Velocities are for the γ ray of 59.54 keV. The coupling is eQVzz, for the ground level's tabulated quadrupole moment Q of +3886 mb (Stone, IAEA, INDC(NDS)-0833, 2021).", "The isomer shift is against NpAl₂, from the density at the nucleus by a straight line that is fitted to the measured shifts of 6 sites. So few sites, of which only one is in a metal, make the known error itself unsure. The one of Np(VI) was missed by 16 mm/s when it was left out of the fit. We haven't compared this nucleus's calculated couplings with measured ones.", "Spin–orbit coupling is left out, which can move the gradients at and beside Np. In our tests it moved some heavy elements' by next to nothing, and Bi's in Bi₂Se₃ by over half.", "The gradients are those of the magnetic state, whose order, uneven filling of the orbitals or slight distortion can give a site a gradient or an asymmetry that the structure's symmetry forbids.", "The remaining notes are on the crystal's structure and ground state.", "A partly filled 5f shell has several states in r²SCAN, and a calculation can end in one that is up to 0.1 eV per atom above the lowest, with another gap and another ranking of the magnetic orders.", "The ground state's moments on neptunium are the spins alone, without the orbital moments that spin–orbit coupling brings. The real moments on neptunium, and their order, may be quite different, or they may vanish.", "r²SCAN puts the filled 5f levels of neptunium too high and the empty ones too low, so the real gap may be much wider than r²SCAN's.", "With spin–orbit coupling a gap in r²SCAN is usually too narrow, so it needn't be nearer the real one than the gap without.", "r²SCAN can choose the wrong magnetic order, or give one to a crystal that really has none."], "structure": {"cell": {"a": 13.022, "b": 5.505, "c": 7.863, "beta": 108.57}, "sites": [["Na", "2a", 0, 0, 0], ["Na", "4i", 0.3091, 0, 0.1786], ["Na", "4i", 0.3202, 0, 0.64], ["Np", "2c", 0, 0, 0.5], ["S", "2d", 0, 0.5, 0.5], ["S", "4i", 0.1418, 0, 0.3329], ["S", "4i", 0.1532, 0, 0.8108]], "relaxed_in": "r²SCAN", "starting_structure": "a calculated one from the Open Quantum Materials Database"}, "values": {"sites": {"Np": {"isomer_shift_mm_per_s": -19, "quadrupole_coupling_mm_per_s": null}}}, "ground_state": {"method": "r²SCAN", "program": "dft", "energy_above_hull_meV_per_atom": 46, "magnetic_order": "antiferromagnetic"}, "notes_on_the_results": {"notes": ["At Np the calculation gives a quadrupole coupling eQVzz of +21.60 mm/s, from Vzz = +11.0 along b (towards a neighbouring S) and η = 0.67, with Vzz in 10²¹ V/m².", "No quadrupole coupling is given as a value, since the f shell may be partly filled, and this calculation can't be relied on for which of its orbitals are filled.", "No hyperfine field is given, since at Np it usually comes mostly from the 5f electrons' orbital moment, which needs spin–orbit coupling."]}, "run_times": {"this_property": ["r²SCAN single point with electric field gradients (22 atoms, 90 k-points, spin-polarised, 800 eV cutoff): 7.2 min on 16 vCPUs (Intel Xeon)."]}}